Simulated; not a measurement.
{"formula": "La2SnO5", "space_group": "Pnma", "property": "surface energy and band edges", "of": {"face": "(1 0 1)", "termination": "SnO2, with LaO2 at 0.43 Å beneath it as cut"}, "method": {"name": "r²SCAN on a slab, with HSE06 for the band edges that are marked so", "program": "dft", "known_error": "In our tests on ten faces, ionisation energies were on average 0.4 eV off in HSE06 and 0.8 in r²SCAN, and up to 1.1 and 1.7 too low (MgO), and seven faces' affinities 0.3 and 0.4 eV off on average, and up to 0.9 and 1.2; the surface energy is untested."}, "notes": ["The band edges are the crystal's own, and leave out the face's states in the gap.", "The cut breaks 8.5 Sn–O (2.05 to 2.34 Å) and 5.7 La–O (2.33 to 2.51 Å) bonds per nm², for the two new faces together.", "The slab is bare and stoichiometric. A learned potential (PET-OMat) chose its cut and starting positions, from which r²SCAN relaxed it, with its middle held. A reconstruction may have been missed.", "The values leave out spin–orbit coupling.", "The remaining notes are on the crystal's structure and ground state.", "The gap in r²SCAN is typically 20 to 30% too narrow, by our tests."], "caution": "Some of these results are doubtful; see the notes after them.", "values": {"surface_energy_J_per_m2": 0.93, "ionisation_energy_eV": 5.86, "electron_affinity_eV": 2.37, "ionisation_energy_hse06_eV": 6.52, "electron_affinity_hse06_eV": 2.09, "gap_at_face_eV": 1.02, "filled_surface_states_above_valence_top_eV": 0.28, "empty_surface_states_below_conduction_bottom_eV": 2.19, "tensile_surface_stress_averaged_over_directions_N_per_m": 0.4, "outer_atoms_move_out_from_slab_middle_A": {"O": {"least": 0.13, "greatest": 0.44}, "Sn": -0.05}}, "structure": {"cell": {"a": 7.729, "b": 3.896, "c": 16.436}, "sites": [["La", "4c", 0.1204, 0.25, 0.0824], ["La", "4c", 0.1321, 0.25, 0.7445], ["Sn", "4c", 0.1185, 0.25, 0.4286], ["O", "4c", 0.2828, 0.25, 0.3295], ["O", "4c", 0.3448, 0.25, 0.4959], ["O", "4c", 0.3914, 0.25, 0.6719], ["O", "4c", 0.4137, 0.25, 0.9662], ["O", "4c", 0.4122, 0.25, 0.15]], "relaxed_in": "r²SCAN", "starting_structure": "a calculated one from the Alexandria database", "slab": {"atoms": 96, "thickness_A": 21.0, "surface_cell": {"a": 3.9, "b": 18.16, "gamma": 90.0}}}, "ground_state": {"method": "r²SCAN", "program": "dft", "energy_above_hull_meV_per_atom": 54, "magnetic_order": "none"}, "notes_on_the_results": {"notes": ["Relaxing moves O atoms by up to 1.7 Å, so the values are of a face that has rearranged, and may no longer end as it was cut.", "The surface stress isn't converged with thickness: a thinner slab gives 1.2 N/m."]}, "run_times": {"this_property": ["The learned potential PET-OMat, first guess at the structure, which DFT may not use (32 atoms): 10 s on 4 vCPUs (AMD EPYC).", "The learned potential PET-OMat, screening and relaxations of candidate slabs, 4 runs: from 98 s (at most 128 atoms, 1 face) to 14 min (at most 128 atoms, 15 faces) on 16 vCPUs (AMD EPYC), summing to 24 min.", "r²SCAN relaxation in a fixed cell, 2 runs (64 atoms, 5 k-points, cell with vacuum): 2.9 min (7 steps) and 15 min (16 steps) on 4 vCPUs.", "r²SCAN relaxation in a fixed cell, 8 runs (cell with vacuum): from 26 s (32 atoms, 15 k-points, 7 steps) to 1.9 min (96 atoms, 12 k-points, 8 steps) on 16 vCPUs, summing to 8.3 min.", "r²SCAN single point, 4 runs: from 17 s (32 atoms, 8 k-points, cell with vacuum) to 3.8 min (64 atoms, 12 k-points, cell with vacuum) on 4 vCPUs (Intel Xeon), summing to 5.2 min.", "r²SCAN single point, 11 runs: from 6 s (32 atoms, 18 k-points, cell with vacuum) to 1.9 min (96 atoms, 12 k-points, cell with vacuum) on 16 vCPUs, summing to 6.8 min.", "r²SCAN single point (64 atoms, 12 k-points, cell with vacuum): 4 s on one H100 GPU.", "r²SCAN single point (32 atoms, 48 k-points): 40 s on 4 vCPUs (Intel Xeon 6975P-C).", "r²SCAN single point with band energies, 5 runs (cell with vacuum): from 59 s (96 atoms, 12 k-points, bands at 15 k-points) to 2.7 min (96 atoms, 16 k-points, bands at 21 k-points) on 16 vCPUs, summing to 9.9 min.", "r²SCAN single point with band energies (32 atoms, 18 k-points, bands at 1 k-point): 13 s on 4 vCPUs (Intel Xeon).", "HSE06 single point with band energies (32 atoms, 18 k-points, bands at 2 k-points): 36 s on 16 vCPUs (AMD EPYC).", "HSE06 single point, 3 runs (cell with vacuum): from 21 s (32 atoms, 8 k-points) to 80 s (64 atoms, 4 k-points) on 16 vCPUs (AMD EPYC), summing to 2.6 min.", "Together these used 16 vCPU-hours and 4 s of an H100.", "These runs were for 5 cuts of its faces together."]}}